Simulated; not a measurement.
{"formula": "DyNi4B", "space_group": "P6/mmm", "property": "electric field gradients and quadrupole couplings", "method": {"name": "r²SCAN", "program": "our DFT code", "known_error": "In our tests on 74 crystals, 83 quadrupole couplings of various elements lay typically 10% from the measured ones, and within 25% four times in five, though small ones can be far off."}, "notes": ["The gradients are for atoms at rest. Vzz is the tensor's principal value of largest size. A coupling is the size of eQVzz/h, for the isotope's tabulated quadrupole moment Q (Stone, IAEA, INDC(NDS)-0833, 2021). A site's number counts its element's sites in the structure's order.", "In our tests on five metals of lanthanides with 4f in the core, each relaxed in both codes, our DFT code's and VASP's gradients at atoms other than the lanthanide and Pt differed by up to a quarter, and small ones and their asymmetries by more.", "Any hyperfine field from the 4f moments of Dy is left out.", "The remaining notes are on the crystal's structure and ground state.", "Dy is calculated as trivalent, with its 4f electrons held in the core, so their moment and levels are left out. Its PAW file is pslibrary's, regenerated with an added f projector that was set by agreement with VASP."], "caution": "Some of these results are doubtful; see the notes after them.", "values": {"sites": {"Dy1": {"Vzz_1e21_V_per_m2": null}, "Dy2": {"Vzz_1e21_V_per_m2": null}, "Ni1": {"Vzz_1e21_V_per_m2": -0.71, "asymmetry": 0.0, "isotope": "61Ni", "quadrupole_coupling_size_MHz": 2.78, "highest_NQR_line_MHz": 1.39}, "Ni2": {"Vzz_1e21_V_per_m2": -3.67, "asymmetry": 0.08, "isotope": "61Ni", "quadrupole_coupling_size_MHz": 14.4, "highest_NQR_line_MHz": 7.19}, "B": {"Vzz_1e21_V_per_m2": -0.57, "asymmetry": 0.0, "Vzz_axis": "along c", "isotope": "11B", "quadrupole_coupling_size_MHz": 0.555, "highest_NQR_line_MHz": 0.278}}}, "structure": {"cell": {"a": 4.93, "c": 6.88}, "sites": [["Dy", "1a", 0, 0, 0], ["Dy", "1b", 0, 0, 0.5], ["Ni", "2c", "1/3", "2/3", 0], ["Ni", "6i", 0.5, 0, 0.2915], ["B", "2d", "1/3", "2/3", 0.5]], "relaxed_in": "r²SCAN", "starting_structure": "a calculated one from the Materials Project"}, "ground_state": {"method": "r²SCAN", "program": "our DFT code", "energy_above_hull_meV_per_atom": 0, "magnetic_order_without_4f_moments": "none"}, "notes_on_the_results": {"notes": ["In 10²¹ V/m², Vzz comes out as +14.0 (asymmetry 0.00) at Dy1 and +18.3 (asymmetry 0.00) at Dy2. That isn't given as a value, since the 4f electrons are frozen as a round shell, which leaves out their own gradient.", "By Löwdin's projections, B's p orbital along the axis of Vzz holds 1.02 electrons, and the two across it 0.90 each on average. These counts move charge from anions to cations, so they compare only between sites with like neighbours, and to about 0.03 electron. In our tests an imbalance of under 0.2 electron followed the gradient poorly.", "The gradient at Ni1 and Ni2 is less sure than the known error says. In our repeats of gradients over 0.3 × 10²¹ V/m² that passed our other checks, our DFT code's and VASP's sizes differed by over a quarter at 17 of 48 sites of Ni and 12 of 44 of Ir, against 4% of all others.", "At Ni1 and Ni2, a coarser mesh of k-points may change the gradient by up to a quarter, or by 0.04 × 10²¹ V/m² where it is small."]}, "run_times": {"this_property": ["Our DFT code, r²SCAN single point with electric field gradients (12 atoms, 1,690 k-points): 14 s on 16 vCPUs (AMD EPYC).", "Our DFT code, r²SCAN single point with electric field gradients (12 atoms, 700 k-points): 33 s on 4 vCPUs (AMD EPYC).", "Our DFT code, r²SCAN single point (12 atoms, 700 k-points): 30 s on 4 vCPUs (AMD EPYC).", "Together these used 7.9 vCPU-minutes."]}}